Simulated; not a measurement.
{"formula": "TlCeAgS3", "space_group": "Cmcm", "property": "spin–orbit splittings at the band edges", "method": {"name": "r²SCAN with spin–orbit coupling", "program": "dft", "known_error": "In our tests on 11 semiconductors with no atom heavier than tellurium, r²SCAN's split-off energies were typically 5% under the measured ones (in Carrier and Wei, arXiv:cond-mat/0403409), while its gaps are usually too narrow, and its spin splittings have had only one test against measurement (Sakano et al., arXiv:1205.3005)."}, "notes": ["The bands, and so the gap, were made self-consistent with spin–orbit coupling, with no atom moved.", "The crystal has an inversion, which with time reversal keeps every level twofold, so no band's spins are split.", "Coordinates of k are in the reciprocal axes of the conventional cell.", "The remaining notes are on the crystal's structure and ground state.", "r²SCAN leaves the 4f electron of trivalent Ce at the Fermi level, which can make an insulator a metal. A partly filled 4f shell has several states in r²SCAN, and a calculation can end in one that is up to 0.1 eV per atom above the lowest.", "r²SCAN+rVV10 puts Cu's and Ag's filled d levels too high, so such a compound's gap is typically 0.6 to 1.1 eV too narrow, and can close.", "With spin–orbit coupling a gap in r²SCAN+rVV10 is usually too narrow, so it needn't be nearer the real one than the gap without."], "caution": "The crystal's structure or ground state is in some doubt; see the notes after the results.", "structure": {"cell": {"a": 4.116, "b": 13.442, "c": 10.608}, "sites": [["Tl", "4c", 0, 0.2655, 0.25], ["Ag", "4c", 0, 0.5576, 0.25], ["Ce", "4a", 0, 0, 0], ["S", "4c", 0, 0.9399, 0.25], ["S", "8f", 0, 0.3685, 0.5368]], "relaxed_in": "r²SCAN+rVV10", "starting_structure": "a guess, made by putting other elements into another crystal's structure, and relaxing or resizing it with learned potentials"}, "values": {"r²SCAN_gap_without_the_coupling_eV": 0.73, "r²SCAN_gap_with_the_coupling_eV": 0.62, "valence_top_at": "near k = (0, 0.17, 0)", "conduction_bottom_at": "near k = (0.44, 1, 0)", "valence_spin_splitting_meV": 0, "valence_spin_splitting_coefficient_α_eV_Å": 0, "conduction_spin_splitting_meV": 0, "conduction_spin_splitting_coefficient_α_eV_Å": 0}, "ground_state": {"method": "r²SCAN+rVV10", "program": "dft", "energy_above_hull_meV_per_atom": 0, "magnetic_order": "none"}, "notes_on_the_results": {"notes": ["Without the coupling, neither edge is a threefold level that lies clear of the other bands, so no split-off energy is given.", "The remaining notes are on the crystal's structure and ground state.", "Its Ce comes out tetravalent, with no moment, which is doubtful in a compound without N, O, F or Cl: in our tests Ce was trivalent in all 30 such compounds that had a gap and a measured structure, though most of their formulas ask for that. So the real crystal, if it exists, may have moments on Ce, and then a narrower gap or none, whatever the method's usual error."]}, "run_times": {"this_property": ["r²SCAN single point, 2 runs (12 atoms): 15 s (48 k-points) and 30 s (144 k-points) on 4 vCPUs (Intel Xeon).", "r²SCAN single point with band energies (12 atoms, 96 k-points, bands at 100 k-points): 12 s on 16 vCPUs (Intel Xeon).", "r²SCAN single point with band energies (12 atoms, 96 k-points, bands at 18 k-points): 17 s on 4 vCPUs (Intel Xeon).", "r²SCAN+SOC single point with band energies (12 atoms, 81 k-points, with a search for the band edges over many further k-points): 22 s on 16 vCPUs (Intel Xeon).", "Together these used 13 vCPU-minutes."]}}